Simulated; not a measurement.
{"formula": "Sr2Cu2NpSe5", "space_group": "C2/m", "property": "magnetic ground state among collinear orders", "method": {"name": "r²SCAN+rVV10", "program": "dft", "known_error": "On compounds of Ce, Yb and the actinides in our tests, it told rightly whether a magnet has a net moment or is an antiferromagnet in 29 of 41, and gave moments to 30 of 43 that have no magnetic order."}, "notes": ["The moments are spins alone, and a site's is that within a sphere whose radius is about 0.4 of its atom's shortest bond.", "A label such as Se2 counts that element's sites, in the structure's order.", "The values with spin–orbit coupling rest on a further run, with no atom moved and the spins started along c. All the others leave it out. A small change in an actinide's spin doesn't show that the coupling matters little.", "A partly filled 5f shell has several states in r²SCAN, and a calculation can end in one that is up to 0.1 eV per atom above the lowest, with another gap and another ranking of the magnetic orders.", "The moments on neptunium are the spins alone, without the orbital moment, which opposes the spin and is usually as large or larger. The real moments on neptunium, and their order, may be quite different, or they may vanish.", "r²SCAN puts the filled 5f levels of neptunium too high and the empty ones too low, so the real gap may be much wider than r²SCAN's."], "caution": "Some of these results are doubtful; see the notes after them.", "structure": {"cell": {"a": 13.534, "b": 4.125, "c": 9.609, "beta": 116.27}, "sites": [["Sr", "4i", 0.171, 0, 0.7001], ["Cu", "4i", 0.4423, 0, 0.7061], ["Np", "2a", 0, 0, 0], ["Se", "2d", 0, 0.5, 0.5], ["Se", "4i", 0.1581, 0, 0.3117], ["Se", "4i", 0.3796, 0, 0.0669]], "relaxed_in": "r²SCAN+rVV10", "starting_structure": "a guess, made by putting other elements into a structure that a learned potential had relaxed, and scaling its cell"}, "values": {"magnetic_order": "antiferromagnetic", "kind_of_order_is_decided_in_this_method": true, "net_moment_μB_per_formula_unit": 0.0, "site_moments_μB": {"Np": [3.14, -3.14], "Se2": [0.05, -0.05]}, "with_spin_orbit": {"sizes_of_spin_moments_μB": {"Np": 2.96}}, "without_it_on_the_same_k_points": {"sizes_of_spin_moments_μB": {"Np": 3.14}}, "list_of_orders": [{"order": "the ground state's order (spins opposed in all of the Np–Np pairs at 4.13 Å, half at 7.07 Å and half at 9.21 Å)", "energy_meV_per_magnetic_atom": -5.0}, {"order": "spins opposed in none of the Np–Np pairs at 4.13 Å, all at 7.07 Å and none at 9.21 Å", "energy_meV_per_magnetic_atom": -2.5}, {"order": "spins opposed in none of the Np–Np pairs at 4.13 Å, none at 7.07 Å and all at 9.21 Å", "energy_meV_per_magnetic_atom": -1.7}, {"order": "spins opposed in none of the Np–Np pairs at 4.13 Å, all at 7.07 Å and all at 9.21 Å", "energy_meV_per_magnetic_atom": -1.6}, {"order": "parallel spins", "energy_meV_per_magnetic_atom": 0}]}, "ground_state": {"method": "r²SCAN+rVV10", "program": "dft", "energy_above_hull_meV_per_atom": 0}, "notes_on_the_results": {"notes": ["By their coarse meshes of k-points, the list's energies can be several meV off.", "Spins are opposed in all of the Np–Np pairs at 4.13 Å. The spins form alternating (1 1 −1) layers, 3.8 Å apart.", "This is the lowest state found from five collinear starts. The list's distances and energies, per Np, are from rougher runs with fewer k-points, on the structure relaxed from parallel spins. With the full k-points, and relaxed only where that promised a gain, this state lies 5.0 meV per Np below parallel spins. Relaxing this order promised next to no gain, so its structure is the one to which the parallel start relaxed."]}}